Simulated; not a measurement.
{"formula": "Ti2VZnN", "space_group": "P4/mmm", "property": "orbital make-up of the electronic states", "method": {"name": "r²SCAN, with Löwdin's projections of the states", "program": "our DFT code", "known_error": "In our tests on 61 crystals, our DFT code and VASP agreed within 0.05 eV on a centre and 1 point on a share nine times in ten, but another choice of orbitals often changes a share by 10 to 60% of itself, and typically moves a centre by 0.1 eV, or by 0.3 for an early metal's d and 0.7 for a metal's p."}, "notes": ["Our DFT code projects the states on free atoms' orbitals, made orthogonal by Löwdin's method, and our own script averages over energy, so counts and shares are approximate.", "A shell's centre is the mean energy of the middle 80% of its filled states, over all its element's atoms, and its marks are the means around their 10% and 90% points. Its count includes its share of the bonds, so a formally empty shell has one too.", "What a shell has below the lowest energy that is counted, as in the 2s bands of N, O and F, is left out, so its count can be short.", "In our tests against measurement (in arXiv:1505.05245 and arXiv:2007.11150), r²SCAN put the d states of Zn and Cd 1.6 to 3.2 eV too high.", "Energies are from the Fermi level, and states are counted down to −12 eV, or −17 for Zn 3d. A shell may have gaps between its marks, so its centre is a mean and needn't be a level. Weight in a distant band can pull a mark far out, and the centre too.", "Densities of states are of both spins, and are converged to about 5%, except beside narrow peaks and in dips. Those at the Fermi level are averaged over about 0.1 eV, so beside a steep edge they take in its tail.", "The rest of the states lies in shells that aren't named, such as most elements' outer s, or in no orbital, as between the atoms. Most metals' empty p shells aren't projected on, so their neighbours' counts and shares take in part of that weight."], "caution": "The crystal's structure or ground state is in some doubt; see the notes after the results.", "values": {"filled_shells": {"Ti 3d": {"electrons_per_atom": 2.9, "centre_eV": -2.15, "lower_mark_eV": -5.9, "upper_mark_eV": -0.5}, "V 3d": {"electrons_per_atom": 3.9, "centre_eV": -1.99, "lower_mark_eV": -5.8, "upper_mark_eV": -0.6}, "Zn 3d": {"electrons_per_atom": 9.9, "centre_eV": -7.29, "lower_mark_eV": -7.4, "upper_mark_eV": -7.1}, "N 2p": {"electrons_per_atom": 4.2, "centre_eV": -5.82, "lower_mark_eV": -7.2, "upper_mark_eV": -4.5}}, "states_at_the_fermi_level_per_eV_per_atom": 0.28, "mean_states_per_eV_per_atom_in_ranges_from_the_fermi_level": {"−1.5 to 0 eV": 0.61, "−0.3 to 0 eV": 0.29, "0 to 0.3 eV": 0.7, "0 to 1.5 eV": 0.93}, "shares_at_the_fermi_level_percent": {"Ti 3d": 77, "V 3d": 14, "N 2p": 1, "Zn 3d": 1, "the rest": 7}, "states_at_the_fermi_level_per_eV_per_atom_of_its_element": {"Ti 3d": 0.53, "V 3d": 0.19, "Zn 3d": 0.01, "N 2p": 0.018}}, "structure": {"cell": {"a": 4.115, "c": 3.902}, "sites": [["Ti", "2e", 0, 0.5, 0.5], ["V", "1a", 0, 0, 0], ["Zn", "1c", 0.5, 0.5, 0], ["N", "1b", 0, 0, 0.5]], "relaxed_in": "r²SCAN", "starting_structure": "a calculated one from the Alexandria database"}, "ground_state": {"method": "r²SCAN", "program": "our DFT code", "energy_above_hull_meV_per_atom": 40, "magnetic_order": "antiferromagnetic"}, "notes_on_the_results": {"notes": ["Within 1.5 eV of the Fermi level the density of states, per eV and atom and averaged over about 0.1 eV, is highest (1.33) at the lower end of that range. Within 1.5 eV of the Fermi level it is lowest (0.23) at −0.05 eV.", "The remaining notes are on the crystal's structure and ground state.", "Only some starts reach its moments, and DFT often gives such a metal moments that the real one lacks, so this one's may not be real."]}, "run_times": {"this_property": ["Our DFT code, r²SCAN single point with density of states (10 atoms, 405 k-points, 2,304-point k-mesh for the density of states, spin-polarised): 28 s on 16 vCPUs (Intel Xeon)."]}}